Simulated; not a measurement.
{"series": "Ir(MeCp)(chd)* + O* → Ir(cyclo[CH2CHCHCHCHCH])(MeCp)* + OH* (MeCp is methylcyclopentadienyl, C6H7) (chd is 1,3-cyclohexadiene, C6H8), on the clean faces of conductors", "what_changes": "the face", "about": "These values are gathered from the members' own records, and the series may have further members that aren't given here. A pair of members is compared in the methods that have both. The methods disagree on it if two put it in opposite orders, each by more than any stated margin, and it's otherwise too close to tell if one is within that margin. Signs are counted likewise. A percentage is null where the mean size is within the margin. Agreement between methods doesn't show that they're right.", "quantities": [{"quantity": "the reaction's energy, in eV", "methods_and_checks": ["Plane-wave PAW DFT. rev-vdW-DF2 made the structures and vibrations, from starts that learned potentials proposed, and r²SCAN+rVV10, optB88-vdW and RPBE are single points on those structures. optB88-vdW is close kin to rev-vdW-DF2, so their agreement shows little, and RPBE has no dispersion, so it binds large fragments too weakly. A star marks what is adsorbed. Each fragment is alone in its cell on a clean face, where a film that grows is crowded and rough. Energies are electronic, with no zero-point energy unless they say so. Against 9 binding energies of H, O and small molecules on Ru, Rh and Ir, derived from measurements, the mean absolute error was 0.33 eV (29% of the mean size) in rev-vdW-DF2, 0.49 (43%) in r²SCAN+rVV10, 0.33 (29%) in optB88-vdW and 0.29 (25%) in RPBE. In rev-vdW-DF2, all of them were too strong. RPBE's error is mostly that of NH₃ and two alkanes, which it binds too weakly or not at all. In rev-vdW-DF2, 7 differences between them of over 0.2 eV (0.61 on average) were 25% off, and 100% had the right sign. So rev-vdW-DF2 missed our pass mark (0.2 eV and 25%, with differences under 50% off and 85% right in sign). Trends between faces are barely tested. No measured case had a halogen, a precursor or a large ligand, or was on Mo or a compound. In all 26 whole reactions that were checked against tabulated enthalpies (of metal halides, carbonyls and RuO₄), all four methods put the way from the gaseous precursor to the film too far uphill, by a mean 1.6 to 1.9 eV a molecule (47% to 57% of the mean size). Their spread doesn't show this error, and how it's shared among the steps is unknown."], "members": [{"member": "Ir(100)", "note": "Ir(MeCp)(chd)* has a ring that lies on the slab, and holds its Ir by only one carbon, so it's well on the way to splitting. Ir(cyclo[CH2CHCHCHCHCH])(MeCp)* is 0.29 eV higher in rev-vdW-DF2 in the lowest pose found with no bond past the usual limit. Ir(cyclo[CH2CHCHCHCHCH])(MeCp)* has a ring that lies on the slab, and holds its Ir by only one carbon, so it's well on the way to splitting.", "rev-vdW-DF2": -1.25, "r²SCAN+rVV10": -1.53, "optB88-vdW": -1.11, "RPBE": -0.58}, {"member": "Ir(111)", "note": "Ir(MeCp)(chd)* is taken as it lands from the gas, with no full bond from its Ir to the slab. A form with one may be much lower, and may be the one in which it lands on another face. Ir(cyclo[CH2CHCHCHCHCH])(MeCp)* has a ring that lies on the slab, and holds its Ir by only one carbon, so it's well on the way to splitting.", "rev-vdW-DF2": -2.57, "r²SCAN+rVV10": -2.87, "optB88-vdW": -2.35, "RPBE": -1.0}, {"member": "Ir(211)", "note": "Ir(MeCp)(chd)* has a ring that lies on the slab, and holds its Ir by only one carbon, so it's well on the way to splitting. Ir(cyclo[CH2CHCHCHCHCH])(MeCp)* has a ring that lies on the slab, and holds its Ir by only one carbon, so it's well on the way to splitting. Ir(cyclo[CH2CHCHCHCHCH])(MeCp)* has a pose 0.35 eV lower in rev-vdW-DF2 that counts as broken, though its Ir–C distance is only 2.71 Å, so its energy depends on where a bond is taken to end.", "rev-vdW-DF2": -0.95, "r²SCAN+rVV10": -1.11, "optB88-vdW": -0.91, "RPBE": -0.97}], "agreement": {"margin": 0.05, "all methods but RPBE": {"on_each_member's_sign": {"agree": 3, "disagree": 0}, "on_each_pair's_order": {"agree": 3, "disagree": 0}}, "all methods": {"on_each_member's_sign": {"agree": 3, "disagree": 0}, "on_each_pair's_order": {"agree": 1, "disagree": 1, "too_close_to_tell": 1}}, "r²SCAN+rVV10 against rev-vdW-DF2": {"on_each_member's_sign": {"agree": 3, "disagree": 0}, "on_each_pair's_order": {"agree": 3, "disagree": 0}, "mean_difference": -0.247, "mean_absolute_difference_as_percent_of_the_mean_size": 15.5, "mean_absolute_difference_in_changes_between_members_as_percent_of_their_mean_size": 8.6}, "optB88-vdW against rev-vdW-DF2": {"on_each_member's_sign": {"agree": 3, "disagree": 0}, "on_each_pair's_order": {"agree": 3, "disagree": 0}, "mean_difference": 0.133, "mean_absolute_difference_as_percent_of_the_mean_size": 8.4, "mean_absolute_difference_in_changes_between_members_as_percent_of_their_mean_size": 11.1}, "RPBE against rev-vdW-DF2": {"on_each_member's_sign": {"agree": 3, "disagree": 0}, "on_each_pair's_order": {"agree": 1, "disagree": 1, "too_close_to_tell": 1}, "mean_difference": 0.74, "mean_absolute_difference_as_percent_of_the_mean_size": 47.4, "mean_absolute_difference_in_changes_between_members_as_percent_of_their_mean_size": 98.1}}}, {"quantity": "the barrier, as the rise from the reactants to the highest of them, the top and the products, in eV", "methods_and_checks": ["Plane-wave PAW DFT. rev-vdW-DF2 made the structures and vibrations, from starts that learned potentials proposed, and r²SCAN+rVV10, optB88-vdW and RPBE are single points on those structures. optB88-vdW is close kin to rev-vdW-DF2, so their agreement shows little, and RPBE has no dispersion, so it binds large fragments too weakly. A star marks what is adsorbed. Each fragment is alone in its cell on a clean face, where a film that grows is crowded and rough. Energies are electronic, with no zero-point energy unless they say so. Against 15 barriers of small molecules on Ru, Rh, Ir and NiAl, derived from measurements (three are those of functionals that match molecular beams, one of them RPBE), the mean absolute error was 0.41 eV (46% of the mean size) in rev-vdW-DF2, 0.50 (55%) in r²SCAN+rVV10, 0.35 (39%) in optB88-vdW and 0.16 (18%) in RPBE. On average rev-vdW-DF2 put the 7 from the gas 0.56 eV (77%) too low, the 5 splittings on the surface 0.29 eV (31%) too low and the 3 recombinations 0.28 eV (22%) too high. In rev-vdW-DF2, 29 differences between them of over 0.2 eV (0.87 on average) were 58% off, and 86% had the right sign. So rev-vdW-DF2 missed our pass mark (0.2 eV and 25%, with differences under 50% off and 85% right in sign). RPBE met it. Trends between faces are barely tested. No measured case had a halogen, a precursor or a large ligand, or was on Mo or a silicide. In all 26 whole reactions that were checked against tabulated enthalpies (of metal halides, carbonyls and RuO₄), all four methods put the way from the gaseous precursor to the film too far uphill, by a mean 1.6 to 1.9 eV a molecule (47% to 57% of the mean size). Their spread doesn't show this error, and how it's shared among the steps is unknown."], "members": [{"member": "Ir(100)", "note": "Ir(MeCp)(chd)* has a ring that lies on the slab, and holds its Ir by only one carbon, so it's well on the way to splitting. Ir(cyclo[CH2CHCHCHCHCH])(MeCp)* is 0.29 eV higher in rev-vdW-DF2 in the lowest pose found with no bond past the usual limit. Ir(cyclo[CH2CHCHCHCHCH])(MeCp)* has a ring that lies on the slab, and holds its Ir by only one carbon, so it's well on the way to splitting.", "rev-vdW-DF2": 0.64, "r²SCAN+rVV10": 0.57, "optB88-vdW": 0.74, "RPBE": 1.13}, {"member": "Ir(111)", "note": "Ir(MeCp)(chd)* is taken as it lands from the gas, with no full bond from its Ir to the slab. A form with one may be much lower, and may be the one in which it lands on another face. Ir(cyclo[CH2CHCHCHCHCH])(MeCp)* has a ring that lies on the slab, and holds its Ir by only one carbon, so it's well on the way to splitting.", "rev-vdW-DF2": 1.29, "r²SCAN+rVV10": 1.52, "optB88-vdW": 1.27, "RPBE": 0.84}, {"member": "Ir(211)", "note": "Ir(MeCp)(chd)* has a ring that lies on the slab, and holds its Ir by only one carbon, so it's well on the way to splitting. Ir(cyclo[CH2CHCHCHCHCH])(MeCp)* has a ring that lies on the slab, and holds its Ir by only one carbon, so it's well on the way to splitting. Ir(cyclo[CH2CHCHCHCHCH])(MeCp)* has a pose 0.35 eV lower in rev-vdW-DF2 that counts as broken, though its Ir–C distance is only 2.71 Å, so its energy depends on where a bond is taken to end. ", "rev-vdW-DF2": 1.8, "r²SCAN+rVV10": 1.8, "optB88-vdW": 1.92, "RPBE": 2.12}], "agreement": {"margin": 0.05, "all methods but RPBE": {"on_each_member's_sign": {"agree": 3, "disagree": 0}, "on_each_pair's_order": {"agree": 3, "disagree": 0}}, "all methods": {"on_each_member's_sign": {"agree": 3, "disagree": 0}, "on_each_pair's_order": {"agree": 2, "disagree": 1}}, "r²SCAN+rVV10 against rev-vdW-DF2": {"on_each_member's_sign": {"agree": 3, "disagree": 0}, "on_each_pair's_order": {"agree": 3, "disagree": 0}, "mean_difference": 0.0533, "mean_absolute_difference_as_percent_of_the_mean_size": 8.0, "mean_absolute_difference_in_changes_between_members_as_percent_of_their_mean_size": 25.9}, "optB88-vdW against rev-vdW-DF2": {"on_each_member's_sign": {"agree": 3, "disagree": 0}, "on_each_pair's_order": {"agree": 3, "disagree": 0}, "mean_difference": 0.0667, "mean_absolute_difference_as_percent_of_the_mean_size": 6.4, "mean_absolute_difference_in_changes_between_members_as_percent_of_their_mean_size": 12.1}, "RPBE against rev-vdW-DF2": {"on_each_member's_sign": {"agree": 3, "disagree": 0}, "on_each_pair's_order": {"agree": 2, "disagree": 1}, "mean_difference": 0.12, "mean_absolute_difference_as_percent_of_the_mean_size": 33.8, "mean_absolute_difference_in_changes_between_members_as_percent_of_their_mean_size": 81.0}}}]}